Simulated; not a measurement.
{"formula": "SrGa2O4", "space_group": "P2_1/c", "property": "spin–orbit splittings at the band edges", "method": {"name": "r²SCAN with spin–orbit coupling", "program": "dft", "known_error": "In our tests on 11 semiconductors with no atom heavier than tellurium, r²SCAN's split-off energies were typically 5% under the measured ones (in Carrier and Wei, arXiv:cond-mat/0403409), while its gaps are usually too narrow, and its spin splittings have had only one test against measurement (Sakano et al., arXiv:1205.3005)."}, "notes": ["The bands, and so the gap, were made self-consistent with spin–orbit coupling, with no atom moved.", "The crystal has an inversion, which with time reversal keeps every level twofold, so no band's spins are split.", "The remaining notes are on the crystal's structure and ground state.", "The gap in r²SCAN is typically 20 to 30% too narrow, by our tests."], "values": {"r²SCAN_gap_without_the_coupling_eV": 3.42, "r²SCAN_gap_with_the_coupling_eV": 3.42, "valence_top_at": "Γ", "conduction_bottom_at": "Γ", "valence_spin_splitting_meV": 0, "valence_spin_splitting_coefficient_α_eV_Å": 0, "conduction_spin_splitting_meV": 0, "conduction_spin_splitting_coefficient_α_eV_Å": 0}, "measured": ["Measured on SrGa2O4 (phase not stated): optical gap 4.7 eV (optical absorption)."], "structure": {"cell": {"a": 8.119, "b": 10.752, "c": 12.002, "beta": 131.05}, "sites": [["Sr", "4e", 0.2035, 0.1532, 0.1994], ["Sr", "4e", 0.2208, 0.6089, 0.2256], ["Ga", "4e", 0.1683, 0.1144, 0.905], ["Ga", "4e", 0.2585, 0.6142, 0.9296], ["Ga", "4e", 0.3486, 0.1371, 0.5677], ["Ga", "4e", 0.4025, 0.6348, 0.593], ["O", "4e", 0.0829, 0.5353, 0.7498], ["O", "4e", 0.1056, 0.2413, 0.4542], ["O", "4e", 0.1852, 0.7164, 0.4163], ["O", "4e", 0.2449, 0.5197, 0.0524], ["O", "4e", 0.3165, 0.0266, 0.0794], ["O", "4e", 0.3144, 0.1165, 0.8355], ["O", "4e", 0.4524, 0.135, 0.472], ["O", "4e", 0.4637, 0.7176, 0.7516]], "relaxed_in": "r²SCAN", "starting_structure": "a calculated one from the Materials Project"}, "ground_state": {"method": "r²SCAN", "program": "dft", "energy_above_hull_meV_per_atom": 0, "magnetic_order": "none"}, "notes_on_the_results": {"notes": ["Without the coupling, neither edge is a threefold level that lies clear of the other bands, so no split-off energy is given."]}, "run_times": {"this_property": ["r²SCAN+SOC single point with band energies (56 atoms, 16 k-points, with a search for the band edges over many further k-points): 84 s on 16 vCPUs (AMD EPYC)."]}}